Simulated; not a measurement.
{"formula": "K2AuBi", "space_group": "Cmcm", "property": "Seebeck coefficient against doping and temperature", "of": {"carriers": "electrons"}, "method": {"name": "Boltzmann equation at a constant relaxation time, on HSE06's bands with spin–orbit coupling, as our own script fitted them to its levels and r²SCAN's", "program": "The DFT code and BoltzTraP2 26.3.1", "known_error": "In our only tests with gaps over 1 eV in r²SCAN, on three oxides and TiCoSb, whose gaps reach 2.2 eV, it fell short of all 14 measured coefficients, typically by a third."}, "notes": ["BoltzTraP2 interpolated the bands from 461 k-points that symmetry leaves distinct, and misses further points near the edges by about 1 meV.", "Each mass is that of one parabolic band with as many electrons and the same conductivity or Seebeck coefficient.", "The values without an axis are for grains of all orientations side by side.", "While one sign of carrier conducts, the coefficient depends on how the relaxation time changes with energy, and not on its length. The second set of values has scattering in proportion to the density of states, which in doped crystals missed measurements by more, nearly always falling short, and sometimes had the wrong sign.", "Doping only moves the Fermi level in the static crystal's bands, which is crude at 10²¹ per cm³. Phonon drag and polarons are left out, and whether the crystal can be so doped or so heated isn't calculated.", "The remaining notes are on the crystal's structure and ground state.", "With spin–orbit coupling a gap in r²SCAN+rVV10 is usually too narrow, so it needn't be nearer the real one than the gap without."], "caution": "The crystal's structure or ground state is in some doubt; see the notes after the results.", "structure": {"cell": {"a": 10.576, "b": 7.872, "c": 6.583}, "sites": [["K", "8g", 0.1702, 0.3214, 0.25], ["Au", "4a", 0, 0, 0], ["Bi", "4c", 0, 0.721, 0.25]], "relaxed_in": "r²SCAN+rVV10", "starting_structure": "a calculated one from the Materials Project"}, "values": {"net_doping_per_cm3": [1e+18, 1e+19, 1e+20, 1e+21], "seebeck_coefficient_microvolt_per_K": {"300 K": [-405, -214, -77, -34], "600 K": [-511, -317, -155, -68], "900 K": [-589, -396, -219, -100]}, "seebeck_coefficient_with_scattering_by_density_of_states_microvolt_per_K": {"300 K": [-356, -169, -37, 3], "600 K": [-442, -247, -75, -1], "900 K": [-496, -300, -117, -10]}, "seebeck_coefficient_by_axis_microvolt_per_K": {"a": {"300 K": [-398, -206, -64, -32], "600 K": [-489, -294, -126, -92], "900 K": [-562, -367, -193, -135]}, "b": {"300 K": [-412, -218, -74, -26], "600 K": [-510, -315, -150, -82], "900 K": [-585, -397, -222, -134]}, "c": {"300 K": [-405, -215, -80, -35], "600 K": [-516, -322, -161, -63], "900 K": [-595, -401, -223, -88]}}, "conductivity_over_relaxation_time_1e18_per_ohm_m_s": {"300 K": [0.07, 0.7, 6.6, 50], "600 K": [0.067, 0.67, 6.4, 47], "900 K": [0.062, 0.61, 5.8, 44]}, "conductivity_over_relaxation_time_by_axis_1e18_per_ohm_m_s": {"a": {"300 K": [0.037, 0.36, 3.0, 11], "600 K": [0.032, 0.31, 2.6, 12], "900 K": [0.026, 0.25, 2.2, 14]}, "b": {"300 K": [0.031, 0.32, 3.0, 19], "600 K": [0.03, 0.3, 2.9, 19], "900 K": [0.028, 0.28, 2.6, 20]}, "c": {"300 K": [0.14, 1.4, 14, 120], "600 K": [0.14, 1.4, 14, 110], "900 K": [0.13, 1.3, 13, 97]}}, "undoped_seebeck_coefficient_microvolt_per_K": {"900 K": -325}, "undoped_seebeck_coefficient_with_scattering_by_density_of_states_microvolt_per_K": {"900 K": -678}, "undoped_seebeck_coefficient_by_axis_microvolt_per_K": {"a": {"900 K": -523}, "b": {"900 K": 154}, "c": {"900 K": -466}}, "undoped_conductivity_over_relaxation_time_1e18_per_ohm_m_s": {"900 K": 0.0049}, "undoped_conductivity_over_relaxation_time_by_axis_1e18_per_ohm_m_s": {"a": {"900 K": 0.0018}, "b": {"900 K": 0.0035}, "c": {"900 K": 0.0095}}, "undoped_carriers_of_each_sign_per_cm3": {"900 K": 5.8e+16}, "fermi_level_above_the_conduction_band_bottom_eV": {"300 K": [-0.06, 0.01, 0.14, 0.41], "600 K": [-0.17, -0.05, 0.12, 0.4], "900 K": [-0.32, -0.14, 0.07, 0.37]}, "conductivity_mass_in_electron_masses": {"300 K": [0.4, 0.4, 0.43, 0.57], "600 K": [0.42, 0.42, 0.44, 0.6], "900 K": [0.46, 0.46, 0.48, 0.65]}, "seebeck_mass_in_electron_masses": {"300 K": [0.5, 0.5, 0.57, 1.1], "600 K": [0.57, 0.58, 0.69, 1.2], "900 K": [0.71, 0.72, 0.81, 1.2]}, "highest_power_factor_over_relaxation_time_1e10_W_per_m_K2_s": {"300 K": 7.4, "600 K": 23, "900 K": 44}, "doping_at_that_power_factor_per_cm3": {"300 K": 4e+20, "600 K": 6e+20, "900 K": 8e+20}, "seebeck_coefficient_at_that_power_factor_microvolt_per_K": {"300 K": -54, "600 K": -88, "900 K": -112}, "with_a_coefficient_of_at_least_100_microvolt_per_K": {"highest_power_factor_over_relaxation_time_1e10_W_per_m_K2_s": {"300 K": 3.8, "600 K": 23}, "doping_at_that_power_factor_per_cm3": {"300 K": 6e+19, "600 K": 4e+20}, "seebeck_coefficient_at_that_power_factor_microvolt_per_K": {"300 K": -101, "600 K": -100}}, "gap_of_these_bands_eV": 1.28}, "ground_state": {"method": "r²SCAN+rVV10", "program": "dft", "energy_above_hull_meV_per_atom": 0, "magnetic_order": "none"}, "notes_on_the_results": {"notes": ["The bands are r²SCAN's, corrected by a fit to HSE06's own levels at 38 k-points. Near the edges the fit misses a point that is left out of it by about 6 meV, on average.", "The bands have a gap of 1.28 eV, against a gap of 1.10 eV in r²SCAN with spin–orbit coupling.", "Within 0.3 eV of their bottom, the conduction bands have minima at Γ (one valley), at the zone-boundary point k = (1, 0, 0) (one valley, 0.22 eV higher) and at Γ (one valley, 0.23 eV higher). Here k is in the reciprocal axes of the conventional cell. Valleys with a barrier of under 15 meV between them count as one.", "The undoped values hang on the gap, and the coefficient above all on the assumption that electrons and holes have the same relaxation time. At 900 K they hold only for a perfect crystal, since a real one's defects can outnumber so few carriers. At 300 and 600 K the gap is too wide for the sums to give them.", "The highest power factor is sought among the dopings of 10¹⁷ to 10²¹ per cm³ that give the coefficient the carriers' own sign, and leave the Fermi level within 0.5 eV of the gap. At 300 and 600 K its coefficient is under 100 μV/K in size, so the carriers' own conduction of heat would leave a poor thermoelectric.", "The remaining notes are on the crystal's structure and ground state.", "Spin–orbit coupling narrows the gap in r²SCAN+rVV10 little, if at all. In our tests on such compounds of Pb, Bi or Po, that gap was typically 20 to 30% narrower than HSE06's, which may itself be too wide."]}, "run_times": {"this_property": ["r²SCAN single point, 2 runs (8 atoms): 7 s (36 k-points) and 12 s (144 k-points) on 4 vCPUs (AMD EPYC).", "r²SCAN single point with band energies, 2 runs (8 atoms, 36 k-points): 12 s (bands at 30 k-points) and 15 s (bands at 53 k-points) on 4 vCPUs (AMD EPYC).", "r²SCAN+SOC single point with band energies, 7 runs (8 atoms, 36 k-points): from 13 s (bands at 22 k-points) to 32 s (bands at 107 k-points) on 16 vCPUs (AMD EPYC), summing to 2.7 min.", "r²SCAN+SOC single point with band energies, 2 runs (8 atoms, 36 k-points, bands at 8 k-points): 23 to 26 s each on 4 vCPUs (AMD EPYC).", "Gaussian-process model of a hybrid's correction to the bands, 3 runs: 2 s each on 4 vCPUs (AMD EPYC), summing to 6 s.", "HSE06+SOC single point with band energies, 2 runs (8 atoms, 3×3×3 k-mesh, light settings): 76 s (bands at 12 k-points) and 1.9 min (bands at 18 k-points) on 16 vCPUs (AMD EPYC).", "BoltzTraP2, band interpolation and Boltzmann transport (8 atoms, 8 bands, 461 irreducible k-points): 16 s on 4 vCPUs (AMD EPYC).", "BoltzTraP2, band interpolation and search for valleys (8 atoms, 8 bands, 461 irreducible k-points): 13 s on 4 vCPUs (AMD EPYC).", "Together these used 1.7 vCPU-hours."]}}